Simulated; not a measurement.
{"formula": "Rb2OsO2Br4", "space_group": "I4/mmm", "property": "effective masses", "method": {"name": "r²SCAN+rVV10 without spin–orbit coupling or phonons, as the bare bands' conductivity masses, averaged over each edge's carriers at 300 K", "program": "The DFT code and BoltzTraP2 26.3.1", "known_error": "We have no test on the edges of a gap that may lie between d levels, whose masses depend strongly on the functional."}, "notes": ["A carrier's mass is the harmonic mean over directions.", "The distance to the next band is the least at one k-point, among the states within 0.1 eV of the edge.", "Values are capped at 50 mₑ. A heavier mass is only rough, and the interpolation's noise can make it far too light.", "Coordinates of k are in the reciprocal axes of the conventional cell.", "The remaining notes are on the crystal's structure and ground state.", "The gap in r²SCAN+rVV10 is typically 20 to 30% too narrow, by our tests."], "structure": {"cell": {"a": 7.414, "c": 9.222}, "sites": [["Rb", "4d", 0, 0.5, 0.25], ["Os", "2a", 0, 0, 0], ["O", "4e", 0, 0, 0.1879], ["Br", "8h", 0.2442, 0.2442, 0]], "relaxed_in": "r²SCAN+rVV10", "starting_structure": "a calculated one, made by putting other elements into a structure from the Materials Project or the Crystallography Open Database and relaxing it with the learned potential PET-OMat"}, "values": {"electron_mass_mₑ": 0.94, "electron_masses_by_direction_mₑ": {"in the ab plane": 0.63, "along c": 41}, "electron_density_of_states_mass_mₑ": 2.4, "effective_density_of_conduction_states_at_300_K_per_cm3": 9.1e+19, "conduction_bottom_at": "zone-boundary point k = (0.5, 0.5, 0)", "distance_to_the_next_conduction_band_eV": 0.1, "hole_mass_mₑ": 2.3, "hole_masses_by_direction_mₑ": {"in the ab plane": 1.5, "along c": "over 50"}, "hole_density_of_states_mass_mₑ": 5.5, "effective_density_of_valence_states_at_300_K_per_cm3": 3.2e+20, "valence_top_at": "zone-boundary point k = (0.5, 0.5, 0)", "distance_to_the_next_valence_band_eV": 0.91}, "ground_state": {"method": "r²SCAN+rVV10", "program": "dft", "energy_above_hull_meV_per_atom": 31, "magnetic_order": "none"}, "notes_on_the_results": {"notes": ["Holes, whose edge lies at the zone-boundary point k = (0.5, 0.5, 0): 1.52 mₑ in the ab plane and 310 along c, with a harmonic mean of 2.28. Their density-of-states mass, with all bands and valleys, is 5.48 mₑ. At the edge's own wavevector, the next band lies 1.09 eV lower. Among the states within 0.1 eV of the edge, that vertical distance falls to about 0.91 eV."]}, "run_times": {"this_property": ["r²SCAN+rVV10 single point with band energies (9 atoms, 45 k-points, bands at 27 k-points): 10 s on 4 vCPUs (Intel Xeon).", "r²SCAN+rVV10 single point with band energies, 4 runs (9 atoms, 45 k-points): from 10 s (bands at 123 k-points) to 16 s (bands at 320 k-points) on 16 vCPUs (Intel Xeon), summing to 51 s.", "BoltzTraP2, band interpolation and Boltzmann transport (9 atoms, 4 bands, 284 irreducible k-points): 4 s on 4 vCPUs (AMD EPYC).", "Together these used 15 vCPU-minutes."]}}